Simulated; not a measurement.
{"formula": "NaLuTe2", "space_group": "P-3m1", "property": "refractive index and optical absorption", "method": {"name": "r²SCAN with spin–orbit coupling, by independent particles, with the shift that would give HSE06's gap without the coupling, and without excitons, local fields or phonons", "program": "dft", "known_error": "In our tests it missed 15 measured gaps of compounds of Tl, Pb or Bi by 0.4 eV on average, mostly too low, and eight refractive indices were 4% too high."}, "notes": ["Each transition is smeared by 0.1 eV, which limits how well an onset is placed.", "The onsets share the error of HSE06's gap. In our tests on 150 semiconductors to which it gave 1 to 4 eV, HSE06 missed the measured gap by 0.3 eV on average, and was up to about 1 eV too narrow in ionic ones.", "The remaining notes are on the crystal's structure and ground state.", "The gap in r²SCAN+rVV10 is typically 20 to 30% too narrow, by our tests.", "With spin–orbit coupling a gap in r²SCAN+rVV10 is usually too narrow, so it needn't be nearer the real one than the gap without."], "values": {"refractive_index_at_long_wavelengths": 2.61, "electronic_permittivity": 6.81, "refractive_index_at_589_nm": 2.93, "refractive_index_at_589_nm_by_polarisation": {"across c": 3.03, "along c": 2.71}, "birefringence_at_long_wavelengths": 0.168, "birefringence_at_589_nm": 0.315, "abbe_number": null, "onset_of_direct_absorption_at_1_per_μm_eV": 2.66, "onset_above_band_gap_eV": 1.06, "onset_of_direct_absorption_at_10_per_μm_eV": 2.86, "direct_absorption_at_589_nm_per_μm": 0, "efficiency_of_an_ideal_solar_cell_0.5_μm_thick_by_direct_absorption_percent": 5.6}, "structure": {"cell": {"a": 4.291, "c": 7.577}, "sites": [["Na", "1a", 0, 0, 0], ["Lu", "1b", 0, 0, 0.5], ["Te", "2d", "1/3", "2/3", 0.2708]], "relaxed_in": "r²SCAN+rVV10", "starting_structure": "a calculated one from the Alexandria database"}, "ground_state": {"method": "r²SCAN+rVV10", "program": "dft", "energy_above_hull_meV_per_atom": 10, "magnetic_order": "none"}, "notes_on_the_results": {"notes": ["Every transition is moved up by 0.44 eV, which without the coupling would make the least direct gap 2.85 eV, as in HSE06. The coupling narrows r²SCAN's least direct gap by 0.34 eV, to 2.06 eV, which the shift makes 2.50 eV. It narrows r²SCAN's band gap by 0.31 eV, and the same change turns the 1.91 eV in HSE06 into 1.60 eV.", "Some polarisation reaches 1 per μm at 2.63 eV, and at 2.76 eV all of them do, a spread of 0.13 eV. By axis, it is first reached at 2.63 eV across c and 2.76 eV along c.", "Up to 10 eV, the mean ε₂, smoothed by 0.1 eV, has peaks of 10 at 3.2 eV and 9.7 at 6.2 eV.", "The mean index rises by 0.4125 from 656 to 486 nm, for an Abbe number of 4.7, which doesn't count, since the crystal absorbs at or near those wavelengths.", "Sunlight (AM1.5G) offers 25.4 mA/cm² above the band gap of 1.60 eV, of which a film 500 nm thick on a mirror, with no reflection at its front, absorbs 4.8 by direct transitions. With only the radiative loss of a perfect absorber with that gap, a film's efficiency would be 5.6%. With so indirect a gap a real film also absorbs with a phonon's help, as silicon does, and could be far more efficient.", "Without the coupling, by the same functional and shift, absorption would reach 1 per μm at 2.92 eV, which is 1.01 eV above its band gap of 1.91 eV; the spread between polarisations would be 0.15 eV; the index at 589 nm would be 2.89; a film's efficiency would be 3.5%.", "The remaining notes are on the crystal's structure and ground state.", "The crystal lies 10 meV per atom above another structure of this formula, one built by analogy with a form of NaSmTe₂, in space group R-3m."]}, "run_times": {"this_property": ["r²SCAN single point, 2 runs (4 atoms): 8 s (81 k-points) and 10 s (375 k-points) on 4 vCPUs (Intel Xeon).", "r²SCAN single point with band energies, 2 runs (4 atoms, 81 k-points): 9 s (bands at 44 k-points) and 10 s (bands at 69 k-points) on 4 vCPUs (Intel Xeon).", "HSE06 single point with band energies (4 atoms, 81 k-points, bands at 4 k-points): 22 s on 16 vCPUs (Intel Xeon).", "r²SCAN+SOC single point with band energies (4 atoms, 81 k-points, with a search for the band edges over many further k-points): 4 s on 16 vCPUs (Intel Xeon).", "r²SCAN+SOC single point with independent-particle optics (4 atoms, 196 k-points, 24,500-point k-mesh for the optics, 120 bands): 11 min on 16 vCPUs (Intel Xeon).", "r²SCAN single point with independent-particle optics (4 atoms, 196 k-points, 24,500-point k-mesh for the optics, 60 bands): 59 s on 16 vCPUs (Intel Xeon).", "r²SCAN single point with independent-particle optics (4 atoms, 196 k-points, 60 bands, k·p interpolation between the k-points): 45 s on 4 vCPUs (Intel Xeon).", "Together these used 3.5 vCPU-hours."]}}